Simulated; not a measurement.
{"formula": "LaMg2CrN4", "space_group": "Pmn2_1", "property": "electric field gradients and quadrupole couplings", "method": {"name": "r²SCAN", "program": "dft", "known_error": "In our tests on 74 crystals, none a known magnet or with a U, 83 quadrupole couplings lay typically 10% from the measured ones, but small ones can be far off, and in four salts with nearly degenerate d orbitals Fe's Mössbauer splittings were mostly 1.6 to 3 times too large."}, "notes": ["The gradients are for atoms at rest. Vzz is the tensor's principal value of largest size. A coupling is the size of eQVzz/h, for the isotope's tabulated quadrupole moment Q (Stone, IAEA, INDC(NDS)-0833, 2021). A site's number counts its element's sites in the structure's order.", "The gradients are those of the magnetic state, whose order, uneven filling of the orbitals or slight distortion can give a site a gradient or an asymmetry that the structure's symmetry forbids. Where it makes a site's atoms differ, the largest is given. An NQR line leaves out the hyperfine field of that order, which would split it.", "The remaining notes are on the crystal's structure and ground state.", "r²SCAN can choose the wrong magnetic order, or give one to a crystal that really has none."], "caution": "Some of these results are doubtful; see the notes after them.", "structure": {"cell": {"a": 7.091, "b": 5.782, "c": 5.413}, "sites": [["La", "2a", 0, 0.1503, 0], ["Mg", "4b", 0.2448, 0.3374, 0.4846], ["Cr", "2a", 0, 0.805, 0.4766], ["N", "2a", 0, 0.1183, 0.5187], ["N", "2a", 0, 0.766, 0.1504], ["N", "4b", 0.2047, 0.6733, 0.6063]], "relaxed_in": "r²SCAN", "starting_structure": "a calculated one from the Alexandria database"}, "values": {"sites": {"La": {"Vzz_1e21_V_per_m2": 8.66, "asymmetry": 0.39, "isotope": "139La", "quadrupole_coupling_size_MHz": 43.1, "highest_NQR_line_MHz": 9.1}, "Mg": {"Vzz_1e21_V_per_m2": -0.83, "asymmetry": 0.73, "isotope": "25Mg", "quadrupole_coupling_size_MHz": 3.98, "highest_NQR_line_MHz": 1.1}, "Cr": {"Vzz_1e21_V_per_m2": 6.47, "asymmetry": 0.22, "isotope": "53Cr", "quadrupole_coupling_size_MHz": 23.5, "highest_NQR_line_MHz": 11.8}, "N1": {"Vzz_1e21_V_per_m2": -0.75, "asymmetry": 0.96, "Vzz_axis": "along a", "isotope": "14N", "quadrupole_coupling_size_MHz": 0.369, "highest_NQR_line_MHz": 0.365}, "N2": {"Vzz_1e21_V_per_m2": -0.95, "asymmetry": 0.48, "Vzz_axis": "along a", "isotope": "14N", "quadrupole_coupling_size_MHz": 0.471, "highest_NQR_line_MHz": 0.41}, "N3": {"Vzz_1e21_V_per_m2": 0.67, "asymmetry": 0.57, "Vzz_axis": "at 20° to its shortest bond (to Cr)", "isotope": "14N", "quadrupole_coupling_size_MHz": 0.333, "highest_NQR_line_MHz": 0.297}}}, "ground_state": {"method": "r²SCAN", "program": "dft", "energy_above_hull_meV_per_atom": 80, "magnetic_order": "ferromagnetic"}, "notes_on_the_results": {"notes": ["By Löwdin's projections, N1's p orbital along the axis of Vzz holds 1.56 electrons, and the two across it 1.43 each on average; N2's p orbital along the axis of Vzz holds 1.57 electrons, and the two across it 1.41 each on average; N3's p orbital along the axis of Vzz holds 1.44 electrons, and the two across it 1.50 each on average. These counts move charge from anions to cations, so they compare only between sites with like neighbours, and to about 0.03 electron. In our tests an imbalance of under 0.2 electron followed the gradient poorly.", "Where the asymmetry is near 1, Vzz's sign and axis say little.", "The remaining notes are on the crystal's structure and ground state.", "Calculated moments can open a gap as narrow as this crystal's in one that is really a metal, as r²SCAN's do in TaSe₂, though a real gap may also be wider."]}, "run_times": {"this_property": ["r²SCAN single point with electric field gradients (16 atoms, 192 k-points, spin-polarised): 30 s on 16 vCPUs (AMD EPYC).", "r²SCAN single point (16 atoms, 192 k-points, spin-polarised): 30 s on 16 vCPUs (AMD EPYC).", "Together these used 16 vCPU-minutes."]}}